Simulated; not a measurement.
{"formula": "CeTe3", "space_group": "Cmcm", "property": "sound speeds, the Debye temperature, and rough estimates of the thermal conductivity", "method": {"name": "Christoffel's equation for sound, starting from the crystal as relaxed in PBEsol", "program": "dft", "run_in": "PBEsol", "by_quantity": ["Debye temperature, longitudinal speed of sound, transverse speed of sound: PBEsol, from the elastic constants"], "in_general": "The elastic constants, from strained cells in the ground state's own method, give the speeds and the Debye temperature. Cahill's model gives the conductivity of a glass, and Slack's formula a rough one for the crystal, with no scattering calculated and the anharmonicity guessed from Poisson's ratio. In our test on 51 measured crystals, with r²SCAN's elastic constants, Slack's was typically off by a factor of 2.6, either way. The ground state's own program gives the stresses. Our own scripts fit the elastic constants to them, and apply the published formulas.", "caveats": ["PBEsol has no long-range dispersion forces, so any speed that rests on contacts between neutral layers, chains or molecules is unsure.", "The ground state's runs didn't search the filling of the open d or f shell, so a state of lower energy, perhaps with a gap, may have been missed."]}, "notes": ["PBEsol has no long-range dispersion forces, so any speed that rests on contacts between neutral layers, chains or molecules is unsure."], "caution": "Some of these results are doubtful; see the notes after them.", "values": {"longitudinal_sound_speed_of_a_polycrystal_in_km/s": 3.05, "shear_sound_speed_of_a_polycrystal_in_km/s": 1.75, "Debye_mean_of_the_sound_speeds_in_km/s": 1.83, "highest_sound_speed_in_any_direction_in_km/s": 4.28, "lowest_sound_speed_in_any_direction_in_km/s": 1.37, "acoustic_impedance_of_a_polycrystal_in_MRayl": 22.2, "Debye_temperature_from_the_elastic_constants_in_K": 175, "least_lattice_thermal_conductivity_at_300_K_by_Cahill's_model_in_W/(m_K)": 0.37, "lattice_thermal_conductivity_at_300_K_by_Slack's_formula_in_W/(m_K)": null}, "structure": {"cell": {"a": 4.357, "b": 25.209, "c": 4.356}, "sites": [["Ce", "4c", 0, 0.168, 0.25], ["Te", "4c", 0, 0.2964, 0.25], ["Te", "4c", 0, 0.5727, 0.25], ["Te", "4c", 0, 0.9275, 0.25]], "relaxed_in": "PBEsol", "starting_structure": "a calculated one from the Materials Project"}, "notes_on_the_results": {"notes": ["Sound, from the elastic constants by the DFT code's PBEsol: in a polycrystal 3.05 km/s lengthwise and 1.75 in shear, from a bulk modulus of 38.2 GPa, a shear modulus of 22.1 GPa and a density of 7.26 g/cm³. Its acoustic impedance is 22.2 MRayl.", "The three waves' speeds in km/s are 3.68, 2.68 and 1.37 along a; 2.30, 1.37 and 1.37 along b; 3.67, 2.68 and 1.37 along c. Over all directions they range from 1.37 to 4.28.", "Debye temperature: 175 K, from a mean speed of 1.83 km/s, which is over the single crystal's directions and weights the slowest waves most.", "Cahill's model gives 0.37 W/(m K) at 300 K for the conductivity that its lattice would have as a glass, which is roughly the least that it could have.", "In PBEsol it is a metal, whose electrons carry and scatter heat, so Slack's estimate is left out.", "The constants are rough, as the moments change abruptly under strain.", "A strain moves atoms by up to 0.09 Å, so a constant may depend on the strain's size."], "on_the_method": {"caveats": ["The constants are rough, as the moments change abruptly under strain."]}}, "run_times": {"this_calculation": ["PBEsol relaxation in a fixed cell for the elastic constants, 7 runs (16 atoms, 507 k-points, spin-polarised): from 2.5 min (3 steps) to 12 min (5 steps) on 16 vCPUs, summing to 54 min.", "PBEsol single point for the elastic constants (16 atoms, 507 k-points, spin-polarised): 1.9 min on 16 vCPUs (AMD EPYC).", "Together these used 15 vCPU-hours."]}}